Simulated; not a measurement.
{"formula": "BaLaNi2Sb2", "space_group": "P-3m1", "property": "plasma frequency and Fermi velocity", "method": {"name": "r²SCAN+rVV10", "program": "The DFT code and BoltzTraP2 26.3.1", "known_error": "In our tests on 28 metals, its plasma frequencies missed the measured ones by 13% in the median and were mostly too high, most of all in the magnets Fe and FeSn, at 1.7 and 2.6 times the measured."}, "notes": ["BoltzTraP2 interpolated the bands from 1103 irreducible k-points. The sums over the Fermi surface are at 300 K, without spin–orbit coupling. The plasma frequency is Drude's, unscreened. All electrons are taken to have one mean free path λ, which isn't calculated. Correlations that make electrons heavier are left out."], "values": {"plasma_frequency_eV": 2.93, "rms_fermi_velocity_1e5_m_per_s": 4.92, "resistivity_times_mean_free_path_1e-16_ohm_m2": 29.3, "lowest_plasma_frequency_eV": 0.48, "highest_plasma_frequency_eV": 3.57, "resistivity_times_mean_free_path_along_best_axis_1e-16_ohm_m2": 19.8, "resistivity_times_mean_free_path_along_worst_axis_1e-16_ohm_m2": 790}, "structure": {"cell": {"a": 4.381, "c": 9.239}, "sites": [["Ba", "1a", 0, 0, 0], ["La", "1b", 0, 0, 0.5], ["Ni", "2d", "1/3", "2/3", 0.2808], ["Sb", "2d", "1/3", "2/3", 0.7348]], "relaxed_in": "r²SCAN+rVV10", "starting_structure": "a calculated one from the Alexandria database"}, "ground_state": {"method": "r²SCAN+rVV10", "program": "dft", "energy_above_hull_meV_per_atom": 74, "magnetic_order": "none"}, "notes_on_the_results": {"notes": ["The plasma frequency is 3.57 eV in the ab plane and 0.48 along c, with a root mean square of 2.93. On their own k-mesh, these sums have 0.35 states per eV and atom at the Fermi level.", "The resistivity times λ is 19.8 × 10⁻¹⁶ Ω m² in the ab plane and 790 along c, with a harmonic mean of 29.3."]}, "run_times": {"this_property": ["r²SCAN+rVV10 single point with band energies (6 atoms, 405 k-points, bands at 60 k-points): 12 s on 4 vCPUs (AMD EPYC).", "r²SCAN+rVV10 single point with band energies, 6 runs (6 atoms, 405 k-points): from 9 s (bands at 165 k-points) to 17 s (bands at 1,103 k-points) on 16 vCPUs (AMD EPYC), summing to 72 s.", "BoltzTraP2, band interpolation and Boltzmann transport, 4 runs (6 atoms, 5 bands): from 3 s (60 irreducible k-points) to 7 s (1,103 irreducible k-points) on 4 vCPUs (AMD EPYC), summing to 17 s.", "Together these used 21 vCPU-minutes."]}}